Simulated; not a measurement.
{"material": "amorphous Ge₃₈As₇Se₅₅", "nominal_atomic_percent": {"As": 7.0, "Ge": 38.0, "Se": 55.0}, "how_its_cells_were_made": "A learned potential (a NEP) cooled 6 melts of about 99 atoms (starting temperature 1200 K) at 0.7 K/ps, under 0.3 GPa, and another, PET-MAD, annealed them. VASP, in r²SCAN+rVV10 without spin, then relaxed each glass's atoms and volume at 0 K. The melts were cooled under a load, which was chosen to bring six trial glasses near their measured densities. So fast a quench leaves more disorder than a real glass has, and the composition may really crystallise or unmix.", "cell": "Number 3 of 6. One cell's values scatter about the glass's.", "atoms_in_the_cell": {"As": 6, "Ge": 37, "Se": 54}, "structure": {"method": "A learned potential's quench, last relaxed in r²SCAN+rVV10 by our DFT code.", "cubic_cell_side_angstrom": 14.022, "positions_angstrom": {"As": [[0.78, 9.42, 12.92], [13.02, 3.55, 2.53], [6.23, 0.84, 6.96], [5.99, 2.67, 5.35], [6.09, 5.45, 1.18], [2.81, 12.42, 7.92]], "Ge": [[8.91, 9.93, 12.67], [0.8, 12.26, 5.08], [4.62, 11.87, 9.45], [12.1, 3.76, 9.71], [0.06, 6.25, 11.0], [11.34, 12.64, 12.99], [6.7, 9.42, 13.84], [12.71, 10.11, 4.05], [1.74, 4.69, 9.74], [8.7, 7.72, 9.48], [5.05, 10.06, 6.23], [10.42, 8.62, 5.28], [7.5, 1.88, 2.61], [3.91, 14.02, 12.0], [0.76, 1.69, 5.4], [7.65, 11.04, 3.31], [4.03, 11.38, 2.04], [3.52, 5.69, 6.82], [10.53, 0.84, 8.3], [12.14, 11.9, 7.13], [4.18, 3.52, 12.31], [9.65, 12.26, 6.82], [8.27, 0.03, 5.76], [5.83, 7.9, 1.59], [6.0, 5.28, 9.43], [0.41, 1.73, 12.0], [0.68, 5.39, 4.72], [4.06, 13.78, 6.03], [3.72, 3.32, 6.13], [2.32, 8.41, 4.06], [3.75, 10.65, 11.44], [10.74, 6.62, 10.41], [6.05, 7.9, 5.56], [12.57, 9.59, 11.9], [9.26, 4.17, 1.45], [12.93, 0.48, 0.88], [7.76, 6.98, 7.17]], "Se": [[1.81, 3.9, 12.2], [0.15, 3.02, 8.89], [12.23, 11.74, 10.98], [9.57, 6.48, 5.64], [8.77, 10.03, 6.3], [4.49, 6.33, 4.68], [0.85, 10.47, 3.12], [12.62, 12.12, 0.9], [2.25, 3.56, 4.19], [1.66, 0.07, 3.77], [6.27, 10.7, 8.18], [1.73, 9.63, 10.71], [9.86, 1.8, 6.22], [11.5, 4.8, 1.14], [5.46, 11.65, 4.44], [0.84, 6.8, 2.87], [12.4, 4.72, 11.88], [5.13, 3.19, 10.13], [12.75, 0.08, 8.04], [11.48, 0.96, 13.07], [8.16, 2.33, 0.38], [7.26, 8.34, 3.47], [12.56, 4.38, 4.79], [1.23, 6.41, 6.8], [11.99, 1.43, 2.88], [0.76, 7.06, 13.17], [8.47, 3.81, 3.66], [5.21, 1.75, 3.17], [8.54, 13.87, 3.33], [3.63, 8.86, 1.8], [9.04, 12.24, 13.22], [10.85, 9.13, 2.97], [7.41, 6.29, 11.0], [6.34, 11.51, 1.02], [12.24, 12.4, 4.59], [10.87, 8.72, 13.37], [4.44, 6.95, 8.62], [11.26, 5.45, 8.33], [5.07, 8.83, 12.19], [4.59, 5.61, 13.34], [9.05, 13.13, 8.99], [2.13, 0.5, 10.62], [2.79, 10.23, 6.89], [12.75, 8.15, 9.96], [4.61, 1.59, 13.62], [12.68, 8.77, 6.02], [1.04, 1.26, 0.4], [5.82, 13.54, 10.65], [7.23, 4.62, 7.54], [2.7, 1.57, 7.31], [3.16, 12.1, 13.27], [8.46, 9.98, 10.37], [8.3, 6.11, 0.44], [10.31, 2.27, 10.15]]}}, "density": {"method": "The volume that VASP's r²SCAN+rVV10 gave after the learned potential's quench.", "known_error": "It was about 4% under the measured density in 32 chalcogenide glasses and films.", "g_per_cm3": 4.46}, "thermal_conductivity": {"method": "Calculated by the harmonic theory of Allen and Feldman, in r²SCAN+rVV10 without spin, by our plane-wave PAW DFT code. That relaxed the cell's atoms again at its volume, to 0.003 eV/Å, and found its force constants by perturbation theory, at 300 eV and Γ. They were interpolated to 4×4×4 wavevectors, with the long-ranged forces of the Born charges. A mode's diffusivity sums its couplings to the others by the heat flux, and we gave that sum's delta function a Gaussian's standard deviation of 0.43 meV, which is four spacings of the lower half of the modes. The modes have Bose–Einstein statistics, and the structure is frozen at every temperature. Anharmonicity, the long free paths of sound waves, any electrons' heat and a film's interfaces are left out.", "known_error": "It usually reads low, and it failed its check on changes. For about 35 chalcogenide glasses and films at room temperature, it gave a median of about 0.75 of the measured value, and 0.6 to 1.15 for eight in ten. Most bulk selenides read about 0.7, as did Ge₂Sb₂Te₅, the best-measured film, while one laboratory's films and two Te-rich glasses mostly read high. It followed the changes among bulk Ge–Ga–Se glasses, but among like tellurides it did worse than assuming none. Other temperatures are unchecked, and many such glasses soften or crystallise below 600 K.", "at_300_k_w_per_m_k": 0.185, "along_x_y_and_z_at_300_k_w_per_m_k": [0.203, 0.203, 0.149], "by_temperature_w_per_m_k": {"100 K": 0.163, "150 K": 0.175, "200 K": 0.18, "250 K": 0.183, "300 K": 0.185, "400 K": 0.187, "500 K": 0.187, "600 K": 0.188}}, "dielectric_response": {"method": "Perturbation theory in r²SCAN+rVV10 by our DFT code, on one shifted k-point, with the ions' part from the harmonic modes at Γ. One soft mode can dominate that part in a cell.", "known_error": "These weren't checked against measurements, and defect levels in a quenched cell's gap can inflate them. In 99 chalcogenide cells the electronic constant was a median 6% above that of a method in VASP, and the static one 9%.", "electronic_dielectric_constant": 8.42, "static_dielectric_constant": 14.5, "mean_born_charges_e": {"As": 0.64, "Ge": 2.15, "Se": -1.55}}, "run_times": ["r²SCAN+rVV10 relaxation, perturbation theory with a field and Allen–Feldman sums in our DFT code (97 atoms): 923 s on 16 vCPUs (AMD EPYC)."]}